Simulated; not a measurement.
{"title": "Infrared bands before and after a step. Cl* + H* → HCl(g), with one atom from each of two neighbouring top atoms that aren't dimerised (SiH–Cl and GeH–H) on otherwise H-covered Si(001)-2×1", "sort": "recombinative desorption", "process": "epitaxy on Si from the vapour, or its doping, pretreatment or contamination", "equation": "Cl* + H* → HCl(g)", "surface": "H-covered Si(001)-2×1: rows of dimers, of which one in eight is opened into two units like those of the dihydride. Each dangling bond bears H, except at the reacting site. The site is two neighbouring top atoms that aren't dimerised (Si and Ge), of which the first bears Cl and the second H. Each also has an outer H. In this step one atom leaves each of the two, so that they can dimerise. Both can instead leave one of them, which for H₂ on Si has a far lower barrier, so this needn't be the face's own. In the equation, * marks a group on the surface.", "series": [{"series": "recombinative desorption, as the site changes (reaction: Cl* + H* → HCl(g); crystal: Si; face: (001)-2×1; cover of the other sites: H; site's atoms: Si and Ge)", "what_changes": "the site", "here": "with one atom from each of two neighbouring top atoms that aren't dimerised (SiH–Cl and GeH–H)"}, {"series": "recombinative desorption, as the reaction changes (crystal: Si; face: (001)-2×1; cover of the other sites: H; site: two neighbouring top atoms that aren't dimerised; site's atoms: Si and Ge)", "what_changes": "the reaction", "here": "Cl* + H* → HCl(g), with one atom from each of two neighbouring top atoms that aren't dimerised (SiH–Cl and GeH–H)"}, {"series": "recombinative desorption, as the site's atoms change (reaction: Cl* + H* → HCl(g); crystal: Si; face: (001)-2×1; cover of the other sites: H; site: two neighbouring top atoms that aren't dimerised)", "what_changes": "the site's atoms", "here": "with one atom from each of two neighbouring top atoms that aren't dimerised (SiH–Cl and GeH–H)"}], "method": {"structures": "The slab has 7 atomic layers, and was built at the bulk's r²SCAN+rVV10 lattice constants. Its lowest two layers are held, as is the underside's ending of H. The top's reconstruction and cover were chosen, and weren't tested against others. A learned potential (or in a few steps a rule) proposed the step's product, and r²SCAN+rVV10 in our DFT code relaxed it and the surface before the step. Lower forms may exist. The periodic cell is 15.37 by 15.37 Å at 90°, with about 10 Å of vacuum along z. For this record each method relaxed all but the 64 held atoms again, in that same cell, by our quasi-Newton optimiser on VASP's forces, to 0.015 eV/Å unless a doubt says otherwise.", "dft": "Plane-wave PAW DFT in VASP 6.6.1, with a cutoff of 520 eV, the single k-point (0.25, 0.25), Gaussian smearing of 0.02 eV, a dipole correction, and no spin unless a note says so. A value is r²SCAN+rVV10's unless it names another method.", "vibrations": "Each method's force constants are from central differences of its forces, at ±0.03 Å, or ±0.015 Å for an H on C, N, O, F or another H. Only the atoms whose positions are listed move: the added and the reacting groups, some other groups whose bond to H the step stretches, shortens or turns, and some of the atoms that hold them. The others are held in place, and atoms that a translation of the slab relates share their constants.", "bands": "A band gathers nearby modes with one assignment, and gives their summed intensity and their mean wavenumber, weighted by the intensities of r²SCAN+rVV10's modes. Another method's modes, and those with every moving H replaced by D, are matched by overlap, and left out where that is poor. Modes under 300 cm⁻¹ aren't given, nor the slab's own, nor most that are dark because like groups move out of phase. A band's coupling is the kinetic energy that the held neighbours would have as free masses, as a share of its own. It's stated from 4%, where the band is less sure, and the band is left out from 8%, or from 30% for a ligand's own motion. Some that are given still lie among the slab's own phonons, and would mix with them.", "assignments": "Our code makes the assignments, by each bond's share of the potential energy and the bends' kinetic energies. Shares are rough for bends, and for bonds in a ring or a bridge, so a name with a share under half is unsure too. “On” lists a group's bonded neighbours, and a dash says nothing of a bond's order. A force constant is the Cartesian one between the bond's two atoms, along the bond, and not a valence one.", "intensities": "An intensity is the usual double-harmonic one, per mole of cells, for only the named directions of the field. The normal one is from the slope of the whole cell's dipole, so it includes the slab's screening, and is that for a field in the vacuum. That slope is found from the forces in fields of ±0.1 V/Å. The in-plane one sums both directions, from PBEsol's Born charges by perturbation theory, with no dipole correction. These are rough on so few k-points, and what their sum misses zero by is taken off the slab's own heavy atoms. ", "anharmonicity": "“With anharmonicity” is an estimate for stretches of H, which takes each bond as a Morse oscillator whose exponent is from DFT's forces at ±0.06 Å, with one exponent for all of a carbon's H. It's rough for hydrogen-bonded groups."}, "known_errors": ["Against 31 measured bands of groups on semiconductors, r²SCAN+rVV10's wavenumbers (with anharmonicity for stretches of H, and otherwise harmonic) are a median 0.6% off, or 12 cm⁻¹, with 12 too high. 30 are within 6%, and the worst is 7% off. Of 23 differences of 20 cm⁻¹ or more between like bands, 23 have the right sign, and their median error is 30%. That passed our marks, which were a median of 2.5%, nine in ten within 6%, four signs in five, and differences to 50%.", "Intensities weren't checked on surfaces. In 21 measured bands of 8 small gases, r²SCAN+rVV10's are a median 18% off, and lie between 0.7 and 1.6 times the measured ones, which are themselves unsure by 10 to 20%.", "On 10 structures, letting one more shell of atoms move moved the bands above 1200 cm⁻¹ by a median of under 0.1% (at most 0.9%), and moved or split the lower ones by a median 0.7% (at most 7.4%). The former's intensities of over 10 km/mol changed by a median of under 1% (at most 87%).", "On 10 structures, a cutoff of 800 eV with finer grids (or on a metal a finer k-mesh and semicore shells) moved the bands above 1200 cm⁻¹ by a median 0.4% (at most 0.9%), and moved or split the lower ones by a median 0.2% (at most 2.1%). The former's intensities of over 10 km/mol changed by a median 3% (at most 25%).", "Wavenumbers are unscaled, and are for this one structure at rest, with its periodic images moving in phase. Overtones, Fermi resonances, line widths, temperature, other conformers and sites, and coupling to groups that are held are all left out."], "before_the_step": {"moving_atoms": "GeSiH₃Cl", "modes_given": "9 of 18", "bands": [{"assignment": "Si–H stretch of SiH on Cl and two Si", "at": "Si11", "modes": 1, "harmonic_per_cm": {"r²SCAN+rVV10": 2164, "rev-vdW-DF2": 2086, "PBEsol": 2056}, "with_anharmonicity_per_cm": 2082, "harmonic_with_D_per_cm": 1555, "normal_intensity_km_per_mol": {"r²SCAN+rVV10": 0.0, "rev-vdW-DF2": 0.0, "PBEsol": 0.0}, "bond_Å": {"r²SCAN+rVV10": 1.49, "rev-vdW-DF2": 1.503, "PBEsol": 1.511}, "force_constant_eV_per_Å2": 15.8}, {"assignment": "Ge–H stretch of GeH₂ on two Si", "at": "Ge12", "modes": 1, "harmonic_per_cm": {"r²SCAN+rVV10": 2153, "rev-vdW-DF2": 2074, "PBEsol": 2074}, "with_anharmonicity_per_cm": 2076, "harmonic_with_D_per_cm": 1533, "normal_intensity_km_per_mol": {"r²SCAN+rVV10": 5.5, "rev-vdW-DF2": 4.3, "PBEsol": 3.0}, "in_plane_intensity_km_per_mol": {"PBEsol": 22}, "bond_Å": {"r²SCAN+rVV10": 1.527, "rev-vdW-DF2": 1.539, "PBEsol": 1.537}, "force_constant_eV_per_Å2": 15.9}, {"assignment": "Ge–H stretch of GeH₂ on two Si", "at": "Ge12", "modes": 1, "harmonic_per_cm": {"r²SCAN+rVV10": 2083, "rev-vdW-DF2": 2003, "PBEsol": 2007}, "with_anharmonicity_per_cm": 2003, "harmonic_with_D_per_cm": 1481, "normal_intensity_km_per_mol": {"r²SCAN+rVV10": 4.8, "rev-vdW-DF2": 4.6, "PBEsol": 4.5}, "in_plane_intensity_km_per_mol": {"PBEsol": 230}, "bond_Å": {"r²SCAN+rVV10": 1.539, "rev-vdW-DF2": 1.551, "PBEsol": 1.548}, "force_constant_eV_per_Å2": 14.8}, {"assignment": "scissor of GeH₂ on two Si", "at": "Ge12", "modes": 1, "harmonic_per_cm": {"r²SCAN+rVV10": 844, "rev-vdW-DF2": 810, "PBEsol": 796}, "harmonic_with_D_per_cm": 601}, {"assignment": "bend of SiH on Cl and two Si", "at": "Si11", "modes": 1, "harmonic_per_cm": {"r²SCAN+rVV10": 772, "rev-vdW-DF2": 737, "PBEsol": 714}, "harmonic_with_D_per_cm": 563}, {"assignment": "bend of SiH on Cl and two Si", "at": "Si11", "modes": 1, "harmonic_per_cm": {"r²SCAN+rVV10": 653, "rev-vdW-DF2": 622, "PBEsol": 611}, "harmonic_with_D_per_cm": 485, "normal_intensity_km_per_mol": {"r²SCAN+rVV10": 0.0, "rev-vdW-DF2": 0.0, "PBEsol": 0.0}}, {"assignment": "wag of GeH₂ on two Si", "at": "Ge12", "mixed_with": "twist of GeH₂ on two Si (19%)", "modes": 1, "harmonic_per_cm": {"r²SCAN+rVV10": 590, "rev-vdW-DF2": 559, "PBEsol": 562}, "harmonic_with_D_per_cm": 423, "normal_intensity_km_per_mol": {"r²SCAN+rVV10": 0.0, "rev-vdW-DF2": 0.0, "PBEsol": 0.0}}, {"assignment": "twist of GeH₂ on two Si", "at": "Ge12", "mixed_with": "wag of GeH₂ on two Si (19%)", "modes": 1, "harmonic_per_cm": {"r²SCAN+rVV10": 574, "rev-vdW-DF2": 548, "PBEsol": 556}, "harmonic_with_D_per_cm": 407, "normal_intensity_km_per_mol": {"r²SCAN+rVV10": 0.0, "rev-vdW-DF2": 0.0, "PBEsol": 0.0}}, {"assignment": "Si–Cl stretch of Cl on Si", "at": "Cl162", "modes": 1, "harmonic_per_cm": {"r²SCAN+rVV10": 532, "rev-vdW-DF2": 508, "PBEsol": 521}, "harmonic_with_D_per_cm": 525, "bond_Å": {"r²SCAN+rVV10": 2.072, "rev-vdW-DF2": 2.091, "PBEsol": 2.079}, "force_constant_eV_per_Å2": 13.7}], "strongest_left_out_for_their_coupling": ["rock of GeH₂ on two Si"], "agreement": "rev-vdW-DF2's wavenumbers lie a mean 4.3% below r²SCAN+rVV10's, and it agrees on the order of 12 of 12 pairs of bands 20 to 200 cm⁻¹ apart. PBEsol's wavenumbers lie a mean 4.7% below r²SCAN+rVV10's, and it agrees on the order of 12 of 12 pairs of bands 20 to 200 cm⁻¹ apart.", "positions_Å": "Si11 7.36 7.69 13.78; Ge12 11.67 7.69 13.86; H145 5.89 7.69 14.00; H146 13.09 7.69 14.46; H161 10.69 7.69 15.03; Cl162 8.11 7.69 15.72"}, "after_the_step": {"moving_atoms": "GeSiH₂", "modes_given": "6 of 12", "bands": [{"assignment": "Si–H stretch of SiH on Ge and two Si", "at": "Si11", "modes": 1, "harmonic_per_cm": {"r²SCAN+rVV10": 2159, "rev-vdW-DF2": 2083, "PBEsol": 2097}, "with_anharmonicity_per_cm": 2078, "harmonic_with_D_per_cm": 1553, "bond_Å": {"r²SCAN+rVV10": 1.492, "rev-vdW-DF2": 1.505, "PBEsol": 1.506}, "force_constant_eV_per_Å2": 16.2}, {"assignment": "Ge–H stretch of GeH on three Si", "at": "Ge12", "modes": 1, "harmonic_per_cm": {"r²SCAN+rVV10": 2070, "rev-vdW-DF2": 1984, "PBEsol": 2014}, "with_anharmonicity_per_cm": 1991, "harmonic_with_D_per_cm": 1474, "normal_intensity_km_per_mol": {"r²SCAN+rVV10": 26, "rev-vdW-DF2": 25, "PBEsol": 20}, "in_plane_intensity_km_per_mol": {"PBEsol": 40}, "bond_Å": {"r²SCAN+rVV10": 1.539, "rev-vdW-DF2": 1.553, "PBEsol": 1.546}, "force_constant_eV_per_Å2": 15.1}, {"assignment": "bend of SiH on Ge and two Si", "at": "Si11", "modes": 2, "harmonic_per_cm": {"r²SCAN+rVV10": 620, "rev-vdW-DF2": 592, "PBEsol": 586}, "range_per_cm": [611, 625], "harmonic_with_D_per_cm": 460, "normal_intensity_km_per_mol": {"r²SCAN+rVV10": 0.1, "rev-vdW-DF2": 0.1, "PBEsol": 0.1}}, {"assignment": "bend of GeH on three Si", "at": "Ge12", "modes": 2, "harmonic_per_cm": {"r²SCAN+rVV10": 569, "rev-vdW-DF2": 541, "PBEsol": 542}, "range_per_cm": [561, 570], "harmonic_with_D_per_cm": 406, "normal_intensity_km_per_mol": {"r²SCAN+rVV10": 0.3, "rev-vdW-DF2": 0.2, "PBEsol": 0.2}}], "agreement": "rev-vdW-DF2's wavenumbers lie a mean 4.3% below r²SCAN+rVV10's, and it agrees on the order of 2 of 2 pairs of bands 20 to 200 cm⁻¹ apart. PBEsol's wavenumbers lie a mean 4.0% below r²SCAN+rVV10's, and it agrees on the order of 2 of 2 pairs of bands 20 to 200 cm⁻¹ apart.", "positions_Å": "Si11 8.37 7.69 13.74; Ge12 10.82 7.69 13.76; H145 7.83 7.69 15.13; H146 11.37 7.69 15.20"}, "difference_spectrum": {"about": "r²SCAN+rVV10's harmonic spectrum of the moving groups alone, after the step less before, for a field along the normal, with Gaussian lines 20 cm⁻¹ wide at half height. These are its largest peaks above 950 cm⁻¹ that come from the bands given, each as the km/mol of one line of the same height. A band that only shifts makes a loss beside a gain, though one of the two can be too low or too weak to be listed. Gases aren't included. Nor are any groups that were held, whose intensities can change by as much or more, as an adsorbate screens or turns them.", "peaks": [{"per_cm": 2161, "mostly": "Si–H stretch of SiH on Ge and two Si"}, {"per_cm": 2091, "loss": 1.7, "mostly": "Ge–H stretch of GeH₂ on two Si"}, {"per_cm": 2070, "mostly": "Ge–H stretch of GeH on three Si"}], "held_groups": "By PBEsol's forces in fields of ±0.1 V/Å, and with each bond as a local mode, the held bonds' stretches' summed normal intensity goes from 165 to 186 km/mol for 14 Si–H."}, "run_times": ["r²SCAN+rVV10 relaxation in VASP, after a rough warm-up in PBEsol, 2 runs (160 to 162 atoms): 1,382 to 1,619 s each on 32 vCPUs (AMD EPYC).", "r²SCAN+rVV10 force constants and dipole derivatives by finite differences in VASP, after a rough warm-up in PBEsol, 3 runs (160 to 162 atoms): 6,425 to 13,862 s each on 32 vCPUs (AMD EPYC).", "r²SCAN+rVV10 forces in two fields along the normal in VASP, after a rough warm-up in PBEsol, 2 runs (160 to 162 atoms): 916 to 945 s each on 32 vCPUs (AMD EPYC).", "rev-vdW-DF2 relaxation in VASP, after a rough warm-up in PBEsol, 2 runs (160 to 162 atoms): 979 to 1,694 s each on 16 vCPUs (AMD EPYC).", "rev-vdW-DF2 force constants and dipole derivatives by finite differences in VASP, after a rough warm-up in PBEsol, 2 runs (160 to 162 atoms): 11,550 to 16,223 s each on 16 vCPUs (AMD EPYC).", "rev-vdW-DF2 forces in two fields along the normal in VASP, after a rough warm-up in PBEsol, 2 runs (160 to 162 atoms): 1,138 to 1,525 s each on 16 vCPUs (AMD EPYC, Intel Xeon).", "PBEsol relaxation in VASP, after a rough warm-up in PBEsol, 2 runs (160 to 162 atoms): 549 to 789 s each on 16 vCPUs (AMD EPYC, Intel Xeon).", "PBEsol force constants and dipole derivatives by finite differences in VASP, after a rough warm-up in PBEsol, 2 runs (160 to 162 atoms): 4,116 to 4,407 s each on 16 vCPUs (Intel Xeon).", "PBEsol Born charges by perturbation theory in VASP, after a rough warm-up in PBEsol, 2 runs (160 to 162 atoms): 2,981 to 5,017 s each on 16 vCPUs (AMD EPYC).", "PBEsol forces in two fields along the normal in VASP, after a rough warm-up in PBEsol, 2 runs (160 to 162 atoms): 706 to 719 s each on 16 vCPUs (AMD EPYC)."]}